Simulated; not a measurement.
{"material": "amorphous LuPO₄ on 4H-SiC", "family": "amorphous insulators on GaN and silicon carbide", "design": {"channel": "4H-SiC", "host": "Lu", "guest": "P", "share": 0.5, "nitrogen": 0}, "what": "one cell of amorphous LuPO₄", "formula": "Lu18O72P18", "method": "Quenched from the melt with the learned potential PET-MAD, which also gave the vibrations, and relaxed with its cell in r²SCAN (our DFT code). The gap with vibrations is from one snapshot, so its difference from the gap at rest is noisy. A gap is at Γ. It passes over one filled level for every 20 anions, and up to as many empty ones that are spread over fewer than ten atoms. The optical permittivity is from r²SCAN in VASP.", "check_against_measurements": {"summary": "Barriers for holes were compared with 18 photoemission values from three groups, mostly of simple oxides on GaN. A change of insulator within one group's values was 0.63 eV off, against 1.03 eV for predicting no change, but among the metal oxides alone it was hardly better than predicting no change. Barriers for electrons failed the same check (1.6 eV off, no better than no change), and oxynitrides, the interface's own dipole and the other properties are unchecked.", "properties": {"barrier for holes": {"bar": "missed, with an error in a change of 0.63 eV, where 0.5 was allowed and predicting no change gives 1.03", "least_change_taken_as_resolved": "0.65 eV"}}, "failed": {"barrier for electrons": "an error in a change of 1.63 eV, against a bar of 0.50 and 1.60 for predicting no change"}}, "known_limit": "Against 12 measured cases on GaN and SiC, ten of this method's conduction edges were within about 0.8 eV, as often high as low. MgO's was about 3 eV too low, and that of an oxide of Al and Ti 1.5 eV too high. So a change in the barrier for electrons between insulators was no better than predicting none.", "caveats": ["By our own rule, a cell is partly crystallised if its cations' strongest Bragg peak is over half a perfect crystal's. Glassy ones have 0.15 to 0.4 of it, and some lie between.", "The hybrid's gaps of these glasses can miss those of real films by about 2 eV either way. Silica's is 9.9 eV against a measured 8.9 (Afanas'ev and Stesmans, 2000), and MgO's barriers on GaN are 2.3 eV for holes and 0.1 for electrons, against a measured 1.2 and 2.8 (Supardan and colleagues, 2019)."], "quench_ps": 14.7, "partly_crystallised": false, "density_g_cm3": 5.258, "optical_permittivity_zz": 2.673, "gap_ev": {"r2scan": 5.187, "hse06": 6.365, "dielectric_dependent_pbe0": 8.365, "dielectric_dependent_pbe0_with_vibrations": 8.288}, "cations": {"Lu": {"anions_around": 6.389, "median_bond_angstrom": 2.249}, "P": {"anions_around": 4.0, "median_bond_angstrom": 1.54}}, "largest_force_left_ev_angstrom": 0.028, "structure_from_learned_potential": {"lattice_angstrom": [[11.527, 0.0, 0.0], [0.0, 11.527, 0.0], [0.0, 0.0, 11.527]], "sites_fractional": [["O", 0.7262, 0.5967, 0.6416], ["O", 0.1748, 0.3616, 0.3782], ["Lu", 0.8918, 0.0804, 0.1264], ["O", 0.57, 0.8141, 0.3152], ["O", 0.6855, 0.3356, 0.1677], ["O", 0.071, 0.4925, 0.0439], ["O", 0.4496, 0.0992, 0.0008], ["O", 0.7085, 0.3268, 0.9449], ["O", 0.1541, 0.573, 0.3196], ["P", 0.9374, 0.2288, 0.6764], ["O", 0.8289, 0.51, 0.0661], ["P", 0.7365, 0.6063, 0.7752], ["O", 0.3071, 0.6, 0.5612], ["O", 0.8533, 0.5514, 0.8068], ["O", 0.8543, 0.1285, 0.6681], ["O", 0.2663, 0.9008, 0.7001], ["O", 0.0961, 0.766, 0.5147], ["O", 0.9429, 0.9105, 0.5737], ["P", 0.5237, 0.3443, 0.4632], ["O", 0.77, 0.0096, 0.4002], ["O", 0.4125, 0.8026, 0.476], ["O", 0.0824, 0.8106, 0.999], ["P", 0.2712, 0.54, 0.6772], ["Lu", 0.3127, 0.2985, 0.2525], ["P", 0.7396, 0.2759, 0.0635], ["Lu", 0.5252, 0.5864, 0.6487], ["O", 0.2029, 0.1118, 0.5567], ["O", 0.9603, 0.2918, 0.5578], ["P", 0.9946, 0.7865, 0.5948], ["O", 0.7663, 0.947, 0.1997], ["P", 0.8102, 0.611, 0.1488], ["P", 0.3912, 0.4354, 0.0036], ["P", 0.437, 0.0717, 0.1292], ["Lu", 0.8105, 0.3712, 0.3138], ["Lu", 0.4387, 0.9312, 0.6394], ["O", 0.6268, 0.1095, 0.5665], ["O", 0.059, 0.1826, 0.7086], ["O", 0.0753, 0.0171, 0.0823], ["O", 0.2201, 0.4176, 0.6593], ["Lu", 0.7621, 0.9869, 0.5867], ["O", 0.3231, 0.0108, 0.1546], ["O", 0.4184, 0.3635, 0.3887], ["P", 0.0394, 0.9371, 0.9777], ["Lu", 0.102, 0.6625, 0.1488], ["O", 0.1774, 0.3127, 0.1214], ["O", 0.6817, 0.9383, 0.7494], ["O", 0.0385, 0.803, 0.72], ["Lu", 0.6056, 0.8296, 0.1254], ["Lu", 0.9089, 0.4118, 0.9339], ["O", 0.4618, 0.3506, 0.9353], ["Lu", 0.1499, 0.2952, 0.5548], ["O", 0.5422, 0.0003, 0.1726], ["O", 0.6243, 0.2863, 0.3967], ["Lu", 0.5615, 0.2064, 0.8992], ["O", 0.4357, 0.5605, 0.9745], ["O", 0.6183, 0.2608, 0.7284], ["O", 0.6017, 0.8832, 0.5241], ["O", 0.1077, 0.9718, 0.8674], ["P", 0.3754, 0.6816, 0.0126], ["P", 0.8353, 0.9271, 0.316], ["O", 0.2563, 0.6455, 0.0531], ["O", 0.0599, 0.4895, 0.4992], ["O", 0.8975, 0.332, 0.7519], ["O", 0.3899, 0.4193, 0.1324], ["O", 0.9237, 0.6749, 0.1721], ["O", 0.1834, 0.6139, 0.7446], ["P", 0.5534, 0.1822, 0.6464], ["Lu", 0.7662, 0.6426, 0.4383], ["O", 0.8305, 0.805, 0.3641], ["O", 0.7654, 0.5605, 0.2673], ["O", 0.9097, 0.958, 0.9706], ["O", 0.6956, 0.1473, 0.0636], ["O", 0.3978, 0.0425, 0.4896], ["P", 0.0896, 0.4671, 0.3706], ["O", 0.8244, 0.1875, 0.2678], ["Lu", 0.1962, 0.7785, 0.8298], ["Lu", 0.166, 0.9653, 0.2405], ["O", 0.5391, 0.7789, 0.7334], ["Lu", 0.9103, 0.4852, 0.6157], ["O", 0.3637, 0.7559, 0.9048], ["Lu", 0.1058, 0.9955, 0.6837], ["O", 0.0757, 0.3205, 0.9245], ["O", 0.9078, 0.6875, 0.5772], ["O", 0.9591, 0.9702, 0.2842], ["O", 0.4502, 0.7335, 0.1056], ["P", 0.2729, 0.0569, 0.4539], ["O", 0.2163, 0.9397, 0.4252], ["O", 0.7202, 0.6941, 0.1026], ["P", 0.1445, 0.3841, 0.0161], ["O", 0.5623, 0.4489, 0.5301], ["O", 0.8121, 0.4692, 0.4715], ["O", 0.9869, 0.4338, 0.2962], ["O", 0.3845, 0.5254, 0.7448], ["O", 0.745, 0.7403, 0.809], ["O", 0.184, 0.7897, 0.2531], ["O", 0.4538, 0.183, 0.205], ["Lu", 0.2414, 0.7295, 0.4204], ["O", 0.2625, 0.4264, 0.9546], ["O", 0.6246, 0.5568, 0.819], ["Lu", 0.6523, 0.1328, 0.2762], ["O", 0.4749, 0.1049, 0.7242], ["O", 0.6053, 0.8542, 0.9348], ["O", 0.2485, 0.1342, 0.3475], ["P", 0.5424, 0.7966, 0.4409], ["O", 0.8752, 0.2685, 0.0608], ["O", 0.5849, 0.6736, 0.4769], ["P", 0.6367, 0.8307, 0.8112], ["O", 0.4738, 0.2568, 0.5622]]}, "structure_after_r2scan": {"lattice_angstrom": [[11.771, -0.107, -0.028], [-0.107, 11.411, -0.144], [-0.028, -0.144, 11.427]], "sites_fractional": [["O", 0.7412, 0.5879, 0.6548], ["O", 0.1749, 0.3628, 0.3715], ["Lu", 0.8855, 0.0764, 0.1286], ["O", 0.5633, 0.7984, 0.3231], ["O", 0.6873, 0.3363, 0.1655], ["O", 0.0771, 0.4853, 0.0466], ["O", 0.4539, 0.0869, 0.9943], ["O", 0.7114, 0.3195, 0.9429], ["O", 0.1452, 0.5737, 0.3116], ["P", 0.9388, 0.2288, 0.6762], ["O", 0.8338, 0.5082, 0.0694], ["P", 0.7535, 0.6094, 0.7892], ["O", 0.2656, 0.5971, 0.5422], ["O", 0.8681, 0.5587, 0.8212], ["O", 0.8515, 0.1319, 0.6776], ["O", 0.2655, 0.9009, 0.7051], ["O", 0.0862, 0.7799, 0.5024], ["O", 0.937, 0.9135, 0.5816], ["P", 0.5246, 0.3469, 0.4624], ["O", 0.7648, 0.0094, 0.4031], ["O", 0.4123, 0.7914, 0.4871], ["O", 0.0719, 0.8125, 0.9971], ["P", 0.2611, 0.5424, 0.6628], ["Lu", 0.3168, 0.3014, 0.2522], ["P", 0.7399, 0.2713, 0.0629], ["Lu", 0.5458, 0.582, 0.6678], ["O", 0.2069, 0.11, 0.5601], ["O", 0.9577, 0.2865, 0.5548], ["P", 0.9927, 0.7909, 0.5915], ["O", 0.7593, 0.9412, 0.2013], ["P", 0.8143, 0.6129, 0.1512], ["P", 0.3847, 0.4368, 0.0023], ["P", 0.436, 0.0677, 0.1242], ["Lu", 0.8115, 0.3717, 0.3118], ["Lu", 0.4352, 0.9239, 0.6515], ["O", 0.6376, 0.1233, 0.5673], ["O", 0.0577, 0.1824, 0.7041], ["O", 0.0685, 0.0199, 0.0874], ["O", 0.2167, 0.4137, 0.6564], ["Lu", 0.7591, 0.99, 0.5915], ["O", 0.3201, 0.0114, 0.1461], ["O", 0.4209, 0.3712, 0.39], ["P", 0.0349, 0.9406, 0.9777], ["Lu", 0.1003, 0.6643, 0.1374], ["O", 0.182, 0.3047, 0.1205], ["O", 0.69, 0.945, 0.7611], ["O", 0.0443, 0.8024, 0.7155], ["Lu", 0.6016, 0.821, 0.1323], ["Lu", 0.9136, 0.4069, 0.9378], ["O", 0.458, 0.3485, 0.9417], ["Lu", 0.1451, 0.2916, 0.5463], ["O", 0.5333, 0.9949, 0.1767], ["O", 0.6189, 0.2869, 0.3916], ["Lu", 0.56, 0.2061, 0.8988], ["O", 0.4223, 0.5613, 0.9597], ["O", 0.6093, 0.2768, 0.7305], ["O", 0.5939, 0.8912, 0.5289], ["O", 0.1079, 0.9759, 0.8719], ["P", 0.3712, 0.6888, 0.9931], ["P", 0.8289, 0.9255, 0.3186], ["O", 0.245, 0.6659, 0.0169], ["O", 0.0553, 0.4854, 0.4932], ["O", 0.9064, 0.3373, 0.7522], ["O", 0.3823, 0.4346, 0.1335], ["O", 0.9259, 0.6811, 0.1709], ["O", 0.1833, 0.6114, 0.746], ["P", 0.5566, 0.1888, 0.6445], ["Lu", 0.7649, 0.6412, 0.4456], ["O", 0.8225, 0.804, 0.3683], ["O", 0.7736, 0.5628, 0.2711], ["O", 0.9089, 0.9618, 0.9654], ["O", 0.6934, 0.1419, 0.0643], ["O", 0.3989, 0.0369, 0.5007], ["P", 0.0871, 0.4645, 0.364], ["O", 0.8186, 0.1853, 0.2702], ["Lu", 0.1938, 0.7767, 0.8358], ["Lu", 0.1696, 0.9674, 0.2372], ["O", 0.5562, 0.7762, 0.7382], ["Lu", 0.9134, 0.4848, 0.6155], ["O", 0.3738, 0.7624, 0.8846], ["Lu", 0.11, 0.995, 0.687], ["O", 0.0733, 0.3081, 0.9268], ["O", 0.9097, 0.6871, 0.5745], ["O", 0.9495, 0.9696, 0.2861], ["O", 0.4401, 0.7352, 0.0955], ["P", 0.2797, 0.0559, 0.459], ["O", 0.2231, 0.9387, 0.4207], ["O", 0.7216, 0.6907, 0.107], ["P", 0.1456, 0.374, 0.0162], ["O", 0.5689, 0.4503, 0.5331], ["O", 0.8124, 0.4667, 0.4729], ["O", 0.987, 0.4224, 0.2897], ["O", 0.3817, 0.5402, 0.7134], ["O", 0.7592, 0.7478, 0.8137], ["O", 0.1858, 0.7907, 0.2439], ["O", 0.4526, 0.185, 0.1961], ["Lu", 0.2349, 0.7331, 0.4178], ["O", 0.2597, 0.4174, 0.9514], ["O", 0.6437, 0.5623, 0.8375], ["Lu", 0.6496, 0.1298, 0.2773], ["O", 0.4845, 0.1049, 0.722], ["O", 0.6159, 0.8518, 0.9436], ["O", 0.2613, 0.1369, 0.3543], ["P", 0.5398, 0.7919, 0.452], ["O", 0.8726, 0.2636, 0.062], ["O", 0.5904, 0.6761, 0.4975], ["P", 0.6497, 0.8333, 0.8187], ["O", 0.4753, 0.2557, 0.5579]]}, "run_times": ["r²SCAN and HSE06 on the channel's crystal in our DFT code (8 atoms): 8 s on 16 vCPUs (Intel Xeon).", "melt, quench and vibrations of the glass with PET-MAD, 6 runs (108 atoms): 1,271 to 2,222 s each on 4 vCPUs (AMD EPYC, Intel Xeon).", "r²SCAN relaxation of the glass in our DFT code, 6 runs (108 atoms): 441 to 1,152 s each on 16 vCPUs (AMD EPYC, Intel Xeon).", "levels of the glass in our DFT code, once with HSE06 and twice with dielectric-dependent PBE0, 6 runs (108 atoms): 359 to 1,493 s each on 16 vCPUs (AMD EPYC, Intel Xeon).", "melt and quench of the insulator on the channel with PET-MAD, 10 runs (276 atoms): 870 to 1,468 s each on 16 vCPUs (AMD EPYC, Intel Xeon).", "r²SCAN relaxation of the stack in our DFT code, 10 runs (372 atoms): 247 to 633 s each on 16 vCPUs (AMD EPYC, Intel Xeon)."]}